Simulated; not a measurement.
{"formula": "Ti10BBi6", "space_group": "P-31m", "property": "plasma frequency and Fermi velocity", "method": {"name": "r²SCAN", "program": "The DFT code and BoltzTraP2 26.3.1", "known_error": "In our tests on 28 metals, its plasma frequencies missed the measured ones by 13% in the median and were mostly too high, most of all in the magnets Fe and FeSn, at 1.7 and 2.6 times the measured."}, "notes": ["BoltzTraP2 interpolated the bands from 224 irreducible k-points. The sums over the Fermi surface are at 300 K, without spin–orbit coupling. The plasma frequency is Drude's, unscreened. All electrons are taken to have one mean free path λ, which isn't calculated. Correlations that make electrons heavier are left out.", "These are the figures of the magnetic order that is given, and can change much with that order.", "The remaining notes are on the crystal's structure and ground state.", "r²SCAN can give a metal moments that are too large, or that the real one lacks, and can choose the wrong order."], "values": {"plasma_frequency_eV": 1.81, "rms_fermi_velocity_1e5_m_per_s": 1.94, "resistivity_times_mean_free_path_1e-16_ohm_m2": 31.9, "lowest_plasma_frequency_eV": 1.59, "highest_plasma_frequency_eV": 2.2, "resistivity_times_mean_free_path_along_best_axis_1e-16_ohm_m2": 23.6, "resistivity_times_mean_free_path_along_worst_axis_1e-16_ohm_m2": 38.7, "spin_polarisation_of_current_percent": -22}, "structure": {"cell": {"a": 8.221, "c": 5.596}, "sites": [["Ti", "2c", "1/3", "2/3", 0], ["Ti", "2d", "1/3", "2/3", 0.5], ["Ti", "6k", 0.2236, 0, 0.2324], ["B", "1a", 0, 0, 0], ["Bi", "6k", 0.3931, 0, 0.7456]], "relaxed_in": "r²SCAN", "starting_structure": "a calculated one from the Alexandria database"}, "ground_state": {"method": "r²SCAN", "program": "dft", "energy_above_hull_meV_per_atom": 64, "magnetic_order": "ferrimagnetic"}, "notes_on_the_results": {"notes": ["The plasma frequency is 1.59 eV in the ab plane and 2.20 along c, with a root mean square of 1.81.", "The resistivity times λ is 38.7 × 10⁻¹⁶ Ω m² in the ab plane and 23.6 along c, with a harmonic mean of 31.9.", "The mean plasma frequency is 1.13 eV for the majority spin and 1.42 eV for the minority spin, which add in squares. In these sums the two spins have 0.23 and 0.41 states per eV and atom, with root-mean-square velocities of 2.00 and 1.91 × 10⁵ m/s. With one relaxation time, the current's spin polarisation is 22%, in favour of the minority spin."]}, "run_times": {"this_property": ["r²SCAN single point with band energies, 5 runs (17 atoms, 324 k-points, spin-polarised): from 26 s (bands at 44 k-points) to 93 s (bands at 320 k-points) on 16 vCPUs (AMD EPYC), summing to 5.2 min.", "BoltzTraP2, band interpolation and Boltzmann transport, 3 runs (17 atoms): from 4 s (20 bands, 44 irreducible k-points) to 4 s (22 bands, 224 irreducible k-points) on 4 vCPUs (AMD EPYC), summing to 12 s.", "Together these used 83 vCPU-minutes."]}}